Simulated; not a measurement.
{"formula": "Nb3Mn2Ru", "space_group": "P4/mmm", "property": "Mössbauer parameters", "of": {"nucleus": "99Ru"}, "method": {"name": "r²SCAN", "program": "dft", "known_error": "In our tests its isomer shifts missed 11 measured ones by 0.06 mm/s on average, of a range of 1.9."}, "notes": ["The parameters are for atoms at rest. Velocities are for the γ ray of 89.4 keV. The coupling is eQVzz, for the excited level's tabulated quadrupole moment Q of +231 mb (Stone, IAEA, INDC(NDS)-0833, 2021).", "The isomer shift is against Ru metal, from the density at the nucleus by a straight line that is fitted to the measured shifts of 11 sites. Four of those are complex ions, which we calculated in salts of our own choice. We haven't compared this nucleus's calculated couplings with measured ones."], "values": {"sites": {"Ru": {"isomer_shift_mm_per_s": 0.06, "quadrupole_coupling_mm_per_s": 0.07, "Vzz_1e21_V_per_m2": 0.84, "asymmetry": 0, "Vzz_axis": "along c"}}}, "structure": {"cell": {"a": 3.084, "c": 9.292}, "sites": [["Nb", "1a", 0, 0, 0], ["Nb", "2g", 0, 0, 0.3233], ["Mn", "2h", 0.5, 0.5, 0.1657], ["Ru", "1d", 0.5, 0.5, 0.5]], "relaxed_in": "r²SCAN", "starting_structure": "a calculated one from the Alexandria database"}, "ground_state": {"method": "r²SCAN", "program": "dft", "energy_above_hull_meV_per_atom": 85, "magnetic_order": "none"}, "notes_on_the_results": {"notes": ["By Löwdin's projections, Ru's d orbitals hold 7.31 electrons, and dxy + dx²−y² − (dxz + dyz)/2 − dz² is +0.07, with z along the axis of Vzz. These counts move charge from anions to cations, so they compare only between sites with like neighbours, and to about 0.03 electron. A positive imbalance makes Vzz more positive, but uneven p orbitals, which aren't counted, often outweigh it."]}, "run_times": {"this_property": ["r²SCAN single point with electric field gradients (6 atoms, 4,332 k-points): 11 s on 16 vCPUs (AMD EPYC).", "r²SCAN single point with electric field gradients (6 atoms, 2,250 k-points): 26 s on 4 vCPUs (AMD EPYC).", "r²SCAN single point (6 atoms, 972 k-points): 18 s on 4 vCPUs (AMD EPYC).", "Together these used 5.9 vCPU-minutes."]}}